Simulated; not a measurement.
{"material": "amorphous SiO₂/largely crystalline HfO₂ with an oxide layer of 75% Ga and 25% Nd", "family": "dipole layers between amorphous silica and largely crystalline hafnia", "design": {"dopant": "Ga", "codopant": "Nd", "share": 25}, "added_cations_1e14_per_cm2": {"Ga": 5.44, "Nd": 1.81}, "method": "Learned potentials made this structure. NEP89 quenched the two films, and PET-MAD relaxed them, and then, with every mass set to 25 u, melted the middle of the stack at 5000 K, held it at 3200 K for 4.5 ps, cooled it to 1400 K in 9 ps and then to 100 K, and relaxed it. r²SCAN in our DFT code at 500 eV (PAW, Γ point, dipole correction) then relaxed it for up to 12 steps, towards 0.12 eV/Å. Atoms tagged 0 stayed where the potentials put them, and those tagged 2 moved as one body. The undoped stacks' and crystalline oxides' values were calculated beforehand in our DFT code, with the same PAW files. A threshold shift is the vacuum step of a blank, which is the same stack with a layer of HfO₂, less this stack's. The learned potential is poor for open 4f shells, so it melted La in place of Nd, and only the DFT relaxation tells the two apart. There Nd is trivalent, with its 4f electrons held in the core, so their levels are left out of the gap.", "check_against_measurements": "This method missed its check: for six elements, differences between mean shifts were 0.32 V off, where 0.25 was allowed and predicting no change gives 0.44. That supports a large change's direction, and not its size. The other quantities are unchecked. No measured shift was compared for Ga. No measured shift was compared for Nd.", "limits": "There is no silicon channel, gate metal or fixed charge, and the layer was put at the interface by hand. The potentials have no explicit long-range electrostatics. PET-MAD's energies favour large dipoles more than r²SCAN's do, so it probably exaggerates differences between layers. The slab's free faces can set its gap. The melt's height is fixed by an assumed volume for each oxide, which the added thickness mostly repeats.", "note": "This is one small glass. Its step scatters from glass to glass by 0.6 to 1.2 V, depending on the layer, so only the mean of many is a prediction. A state's shares are as our DFT code divides it among the atoms, and another division would give other shares.", "caution": "Some of these results are doubtful; see the notes after them.", "zero_of_the_shifts": "The blank only adds HfO₂ to HfO₂, which should shift nothing, yet its vacuum step lies 0.26 ± 0.05 V from that of the stack with no layer, for an unknown cause. So the zero of these shifts is unsure by about that much, and those from the blank were mostly more negative than the measured ones. This layer's mean shift is negative from the blank and positive from the stack with no layer, so the calculation doesn't show which way it moves a threshold.", "threshold_shift_of_all_cells_V": {"mean": -0.177, "standard_error": 0.075, "cells": 128, "mean_from_the_stack_with_no_layer": 0.088}, "r2SCAN": {"vacuum_step_hafnia_less_silica_eV": -1.853, "slab_gap_eV": 3.704, "highest_filled_state_shares": {"O": 0.94, "Si": 0.03, "Hf": 0.0, "Ga": 0.02, "Nd": 0.01}, "lowest_empty_state_shares": {"O": 0.41, "Si": 0.0, "Hf": 0.57, "Ga": 0.01, "Nd": 0.0}, "threshold_shift_V": 0.502, "largest_force_left_eV_per_angstrom": 0.083, "dopants": {"Ga": {"effective_coordination_number": 3.94, "oxygen_bond_angstrom": 1.865, "share_of_its_oxygens_on_Si": 0.5, "share_of_its_oxygens_on_Hf": 0.44}, "Nd": {"effective_coordination_number": 5.6, "oxygen_bond_angstrom": 2.43, "share_of_its_oxygens_on_Si": 0.54, "share_of_its_oxygens_on_Hf": 0.31}}, "Si_O_Si_bridges": 40, "oxygens_on_one_Si": 16, "O_O_bonds": 0}, "structure_from_the_learned_potentials": {"cell_angstrom": [10.5, 10.5, 29.0], "elements": "O O O O Si O O Si O Si O Si O O O O O Si Si O O Si Si Si O Si O O O Si O O O Si Si O O O Si O Si O O Si O Si O O Si O O O O O Si O O O O O O Si O Si Si O O O Si O O Si O O Hf O O O O O Hf O Hf Hf O O O Hf Hf O Hf Hf O O Hf Hf O O O O O O O O O Hf O O Hf Hf O O O O O O O Hf O O O Hf Hf Hf O Hf Hf O O O Hf O O O Hf O O O Hf O Hf O Hf O Ga O O O Nd O O O Ga Ga O O Ga O Ga Nd O Ga O O", "tags": "11101010110011101010101001111111010100000111000000000001100111001111000111221212221211212222211111112212122121221211212111211122221221122111212211111111111111111111", "positions_angstrom": [[2.53, 7.565, 12.772], [7.722, 8.444, 9.722], [9.266, 0.521, 15.575], [5.884, 2.443, 5.712], [0.313, 1.051, 15.623], [0.564, 1.267, 5.626], [6.361, 1.728, 12.442], [8.22, 1.629, 8.512], [8.937, 6.246, 9.77], [1.269, 7.594, 11.721], [4.979, 0.571, 7.477], [3.121, 4.092, 7.894], [6.71, 9.472, 11.939], [0.309, 9.426, 9.383], [5.87, 4.872, 15.175], [8.508, 2.124, 5.472], [9.108, 10.27, 11.156], [9.2, 8.319, 6.089], [1.612, 8.53, 9.135], [8.0, 7.351, 5.483], [5.556, 0.732, 10.136], [5.835, 0.018, 8.73], [8.042, 9.003, 11.204], [1.862, 1.843, 8.989], [3.276, 1.653, 5.843], [4.351, 8.045, 9.198], [7.924, 2.024, 10.094], [3.446, 4.72, 9.362], [0.142, 6.449, 12.025], [5.934, 3.609, 16.155], [8.17, 5.109, 12.018], [1.591, 7.273, 10.158], [7.012, 6.582, 7.76], [9.081, 6.28, 11.44], [3.934, 6.487, 6.381], [3.107, 9.108, 9.381], [9.583, 1.3, 7.708], [5.411, 6.386, 5.687], [4.66, 1.943, 6.661], [0.157, 7.94, 5.44], [6.974, 6.236, 6.158], [0.899, 9.252, 11.821], [3.092, 2.244, 10.023], [8.366, 9.689, 15.742], [1.915, 0.639, 7.897], [9.534, 1.0, 6.105], [1.792, 3.168, 8.026], [2.84, 7.321, 5.522], [8.152, 7.243, 8.72], [7.395, 0.229, 8.324], [2.162, 9.77, 5.636], [4.149, 7.168, 7.823], [7.429, 4.682, 5.84], [3.195, 5.057, 6.606], [1.643, 8.293, 6.019], [5.6, 3.285, 10.439], [4.65, 7.376, 10.642], [9.048, 9.944, 5.838], [7.467, 2.858, 7.754], [8.563, 7.721, 12.003], [3.869, 4.197, 11.957], [6.435, 1.919, 10.796], [4.41, 3.12, 7.75], [1.981, 0.748, 6.252], [3.919, 3.605, 10.489], [0.776, 1.258, 10.18], [5.566, 8.968, 8.742], [1.155, 0.431, 14.438], [7.337, 3.072, 6.145], [9.196, 7.953, 7.692], [1.437, 8.235, 7.616], [0.172, 10.297, 10.718], [8.432, 9.275, 17.389], [2.266, 3.084, 17.943], [2.199, 0.549, 23.133], [0.447, 6.948, 23.557], [5.636, 8.961, 17.915], [2.203, 9.796, 21.548], [7.317, 0.71, 19.739], [5.7, 9.803, 21.545], [9.198, 0.55, 23.131], [5.7, 7.276, 21.746], [9.064, 10.119, 19.376], [5.699, 0.553, 23.129], [7.448, 5.978, 19.682], [9.222, 6.593, 17.984], [5.699, 2.026, 21.739], [7.374, 2.244, 18.316], [7.451, 8.39, 22.029], [7.45, 4.508, 23.502], [5.699, 5.802, 23.134], [0.451, 3.136, 22.031], [3.951, 4.507, 23.505], [0.461, 3.419, 19.894], [7.367, 7.458, 18.172], [0.351, 2.278, 18.216], [5.639, 6.368, 17.995], [5.644, 1.209, 17.915], [0.468, 7.446, 16.062], [0.48, 0.702, 19.592], [0.45, 4.506, 23.502], [9.2, 7.271, 21.736], [0.255, 8.647, 19.641], [7.453, 6.95, 23.556], [7.523, 8.69, 19.841], [7.45, 3.14, 22.028], [2.2, 7.268, 21.742], [9.092, 5.238, 15.002], [3.948, 8.388, 22.032], [9.242, 5.025, 19.492], [7.45, 9.758, 23.504], [0.448, 9.755, 23.499], [7.43, 3.44, 19.91], [2.2, 2.019, 21.741], [3.585, 0.646, 19.11], [3.946, 8.709, 19.901], [3.948, 6.948, 23.561], [5.646, 4.892, 19.508], [9.201, 2.022, 21.741], [0.588, 5.865, 19.576], [4.055, 3.486, 19.907], [2.356, 4.616, 19.403], [3.949, 3.139, 22.03], [3.931, 7.39, 18.251], [4.431, 9.544, 13.429], [2.03, 9.93, 19.467], [2.199, 5.799, 23.134], [5.699, 4.554, 21.547], [3.949, 1.699, 23.557], [3.951, 9.757, 23.506], [3.665, 1.644, 17.258], [7.449, 1.7, 23.554], [9.197, 9.799, 21.546], [4.65, 2.694, 15.879], [5.507, 10.266, 19.453], [9.201, 4.548, 21.544], [0.45, 1.697, 23.56], [3.919, 6.003, 19.776], [0.712, 7.242, 18.035], [2.255, 8.666, 17.893], [9.199, 5.802, 23.128], [7.296, 7.205, 16.101], [0.451, 8.385, 22.028], [2.202, 4.548, 21.549], [9.071, 3.775, 15.963], [1.235, 0.766, 17.011], [9.084, 1.227, 18.09], [3.74, 0.011, 16.112], [6.048, 4.62, 12.654], [5.985, 3.853, 17.778], [9.001, 8.619, 14.739], [0.057, 2.658, 15.94], [5.245, 9.49, 16.129], [5.756, 6.727, 15.213], [9.224, 3.761, 17.894], [6.768, 10.073, 15.222], [5.969, 0.02, 13.164], [4.385, 7.786, 15.96], [4.403, 7.931, 12.384], [2.188, 8.984, 14.847], [7.412, 2.848, 16.062], [9.222, 6.956, 15.464], [5.468, 6.809, 13.398], [2.395, 6.058, 17.818]]}, "structure_after_r2SCAN": {"cell_angstrom": [10.5, 10.5, 29.0], "elements": "O O O O Si O O Si O Si O Si O O O O O Si Si O O Si Si Si O Si O O O Si O O O Si Si O O O Si O Si O O Si O Si O O Si O O O O O Si O O O O O O Si O Si Si O O O Si O O Si O O Hf O O O O O Hf O Hf Hf O O O Hf Hf O Hf Hf O O Hf Hf O O O O O O O O O Hf O O Hf Hf O O O O O O O Hf O O O Hf Hf Hf O Hf Hf O O O Hf O O O Hf O O O Hf O Hf O Hf O Ga O O O Nd O O O Ga Ga O O Ga O Ga Nd O Ga O O", "tags": "11101010110011101010101001111111010100000111000000000001100111001111000111221212221211212222211111112212122121221211212111211122221221122111212211111111111111111111", "positions_angstrom": [[2.456, 7.654, 12.703], [7.688, 8.416, 9.72], [8.864, 1.006, 15.037], [5.884, 2.443, 5.712], [-0.11, 1.572, 14.96], [0.564, 1.267, 5.626], [6.373, 1.914, 12.315], [8.22, 1.629, 8.512], [8.987, 6.262, 9.723], [1.19, 7.568, 11.678], [4.979, 0.571, 7.477], [3.121, 4.092, 7.894], [6.575, 9.516, 11.809], [0.28, 9.434, 9.405], [5.421, 5.211, 14.608], [8.508, 2.124, 5.472], [9.044, 10.222, 11.163], [9.2, 8.319, 6.089], [1.571, 8.538, 9.131], [8.0, 7.351, 5.483], [5.572, 0.869, 10.069], [5.835, 0.018, 8.73], [7.948, 8.98, 11.214], [1.862, 1.843, 8.989], [3.276, 1.653, 5.843], [4.318, 8.036, 9.181], [7.961, 2.082, 10.067], [3.406, 4.742, 9.35], [0.053, 6.46, 12.015], [5.406, 3.925, 15.544], [8.099, 4.992, 11.796], [1.508, 7.26, 10.125], [7.012, 6.582, 7.76], [9.019, 6.214, 11.384], [3.934, 6.487, 6.381], [3.071, 9.089, 9.432], [9.583, 1.3, 7.708], [5.411, 6.386, 5.687], [4.66, 1.943, 6.661], [0.157, 7.94, 5.44], [6.974, 6.236, 6.158], [0.82, 9.252, 11.849], [3.086, 2.239, 10.022], [7.964, 10.192, 15.238], [1.915, 0.639, 7.897], [9.534, 1.0, 6.105], [1.792, 3.168, 8.026], [2.84, 7.321, 5.522], [8.152, 7.243, 8.72], [7.395, 0.229, 8.324], [2.162, 9.77, 5.636], [4.149, 7.168, 7.823], [7.429, 4.682, 5.84], [3.195, 5.057, 6.606], [1.643, 8.293, 6.019], [5.58, 3.436, 10.313], [4.594, 7.328, 10.616], [9.048, 9.944, 5.838], [7.467, 2.858, 7.754], [8.384, 7.619, 11.993], [3.822, 4.213, 11.918], [6.445, 2.096, 10.703], [4.41, 3.12, 7.75], [1.981, 0.748, 6.252], [3.887, 3.616, 10.462], [0.757, 1.256, 10.184], [5.531, 8.983, 8.802], [0.701, 0.884, 13.795], [7.337, 3.072, 6.145], [9.196, 7.953, 7.692], [1.437, 8.235, 7.616], [0.103, 10.324, 10.724], [8.045, 9.741, 16.853], [1.736, 3.613, 17.333], [1.66, 1.088, 22.499], [-0.092, 7.486, 22.924], [5.137, 9.434, 17.251], [1.663, 10.334, 20.915], [6.796, 1.202, 19.122], [5.161, 10.342, 20.912], [8.659, 1.089, 22.497], [5.16, 7.814, 21.112], [8.563, 10.642, 18.769], [5.16, 1.091, 22.496], [6.894, 6.474, 19.065], [8.715, 7.089, 17.44], [5.16, 2.564, 21.106], [6.84, 2.705, 17.714], [6.911, 8.928, 21.395], [6.911, 5.046, 22.868], [5.16, 6.341, 22.5], [-0.088, 3.674, 21.397], [3.411, 5.045, 22.872], [-0.108, 3.928, 19.259], [6.861, 7.95, 17.608], [-0.168, 2.804, 17.572], [5.124, 6.816, 17.288], [5.105, 1.687, 17.315], [-0.042, 7.929, 15.428], [-0.008, 1.208, 18.919], [-0.09, 5.044, 22.869], [8.661, 7.81, 21.103], [-0.246, 9.15, 19.055], [6.913, 7.488, 22.922], [6.98, 9.214, 19.234], [6.911, 3.678, 21.395], [1.66, 7.807, 21.109], [8.522, 5.721, 14.438], [3.409, 8.926, 21.399], [8.718, 5.518, 18.851], [6.911, 10.296, 22.87], [-0.091, 10.293, 22.866], [6.911, 3.952, 19.278], [1.66, 2.557, 21.108], [3.046, 1.145, 18.492], [3.416, 9.214, 19.255], [3.408, 7.487, 22.927], [5.121, 5.364, 18.852], [8.661, 2.56, 21.108], [0.079, 6.364, 18.961], [3.522, 3.999, 19.293], [1.831, 5.136, 18.759], [3.41, 3.677, 21.397], [3.405, 7.89, 17.6], [4.259, 9.871, 13.207], [1.515, 10.416, 18.838], [1.66, 6.337, 22.501], [5.16, 5.092, 20.914], [3.41, 2.237, 22.923], [3.412, 10.295, 22.872], [3.063, 2.067, 16.623], [6.909, 2.238, 22.921], [8.658, 10.337, 20.912], [4.089, 3.073, 15.268], [4.994, 10.743, 18.785], [8.661, 5.087, 20.911], [-0.09, 2.235, 22.927], [3.42, 6.508, 19.112], [0.182, 7.733, 17.417], [1.709, 9.162, 17.238], [8.66, 6.34, 22.495], [6.882, 7.7, 15.575], [-0.089, 8.923, 21.394], [1.662, 5.086, 20.916], [8.53, 4.204, 15.312], [0.83, 1.343, 16.354], [8.572, 1.731, 17.489], [3.199, 0.382, 15.556], [5.857, 5.244, 12.201], [5.451, 4.28, 17.146], [8.529, 9.159, 14.164], [-0.428, 3.166, 15.277], [4.7, 9.87, 15.38], [5.294, 7.02, 14.962], [8.704, 4.263, 17.237], [6.37, 10.567, 14.797], [5.893, 0.259, 12.902], [3.835, 8.152, 15.422], [4.235, 8.235, 12.224], [1.673, 9.406, 14.357], [6.9, 3.203, 15.471], [8.702, 7.457, 14.783], [5.404, 7.254, 13.158], [1.862, 6.561, 17.183]]}, "notes_on_the_results": {"known_limit": "Where our DFT code holds a lanthanide's 4f shell in the core, it uses pslibrary's PAW files with an added f projector. That projector was set by agreement with VASP, so a repeat in VASP isn't wholly independent. "}, "run_times": ["melt and quench of 2 cells with the learned potential PET-MAD, 64 runs (164 atoms): 2,640 to 5,559 s each on 4 vCPUs (AMD EPYC, Intel Xeon).", "r²SCAN relaxation in our DFT code, 128 runs (164 atoms): 117 to 1,167 s each on 16 vCPUs (AMD EPYC, Intel Xeon).", "HSE06 single point in our DFT code, 4 runs (164 atoms): 481 to 775 s each on 16 vCPUs (AMD EPYC, Intel Xeon)."]}